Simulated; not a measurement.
{"formula": "SrCaPdPt", "space_group": "Amm2", "property": "electric field gradients and quadrupole couplings", "method": {"name": "r²SCAN", "program": "our DFT code", "known_error": "These runs use's own PAW data, which differ from the ground state's."}, "notes": ["The gradients are for atoms at rest. Vzz is the tensor's principal value of largest size. A coupling is the size of eQVzz/h, for the isotope's tabulated quadrupole moment Q (Stone, IAEA, INDC(NDS)-0833, 2021).", "Spin–orbit coupling is left out, which can move the gradients at and beside Pt. In our tests it moved some heavy elements' by next to nothing, and Bi's in Bi₂Se₃ by over half.", "We haven't compared a gradient at Pt with measurement, so the known error doesn't cover it."], "caution": "Some of these results are doubtful; see the notes after them.", "values": {"sites": {"Sr": {"Vzz_1e21_V_per_m2": 1.18, "asymmetry": 0.98, "isotope": "87Sr", "quadrupole_coupling_size_MHz": 8.73, "highest_NQR_line_MHz": 1.33}, "Ca": {"Vzz_1e21_V_per_m2": -1.5, "asymmetry": 0.3, "isotope": "43Ca", "quadrupole_coupling_size_MHz": 1.48, "highest_NQR_line_MHz": 0.315}, "Pd": {"Vzz_1e21_V_per_m2": 7.2, "asymmetry": 0.18, "isotope": "105Pd", "quadrupole_coupling_size_MHz": 115, "highest_NQR_line_MHz": 34.2}, "Pt": {"Vzz_1e21_V_per_m2": -15.2, "asymmetry": 0.96, "Vzz_axis": "along a"}}}, "structure": {"cell": {"a": 4.431, "b": 4.071, "c": 11.007}, "sites": [["Sr", "2a", 0, 0, 0], ["Ca", "2b", 0.5, 0, 0.2793], ["Pd", "2b", 0.5, 0, 0.5724], ["Pt", "2a", 0, 0, 0.72]], "relaxed_in": "r²SCAN", "starting_structure": "a calculated one from the Alexandria database"}, "ground_state": {"method": "r²SCAN", "program": "our DFT code", "energy_above_hull_meV_per_atom": 43, "magnetic_order": "none"}, "notes_on_the_results": {"notes": ["By Löwdin's projections in our DFT code, Pt's d orbitals hold 9.25 electrons, and dxy + dx²−y² − (dxz + dyz)/2 − dz² is +0.03, with z along the axis of Vzz. These counts move charge from anions to cations, so they compare only between sites with like neighbours, and to about 0.03 electron. A positive imbalance makes Vzz more positive, but uneven p orbitals, which aren't counted, often outweigh it.", "The gradient at Pd and Pt is what is left of large parts that cancel. In our repeats of gradients over 0.3 × 10²¹ V/m² that passed our other checks, our DFT code's and VASP's sizes differed by over a quarter at 3 of 36 sites of Pd.", "At Sr, Ca and Pd, a coarser mesh of k-points may change the gradient by up to a quarter, or by 0.04 × 10²¹ V/m² where it is small.", "Where the asymmetry is near 1, Vzz's sign and axis say little.", "The remaining notes are on the crystal's structure and ground state.", "The ground state's bands, in r²SCAN, touch or overlap only slightly, and that functional can close a real gap."]}, "run_times": {"this_property": ["Our DFT code, r²SCAN single point with electric field gradients (4 atoms, 10,200 k-points): 4.4 min on 4 vCPUs (Intel Xeon).", "Our DFT code, r²SCAN single point with electric field gradients on a coarser k-mesh as a check (4 atoms, 3,840 k-points): 1.9 min on 4 vCPUs (Intel Xeon).", "Our DFT code, r²SCAN single point (4 atoms, 2,112 k-points): 2.6 min on 4 vCPUs (Intel Xeon).", "Together these used 36 vCPU-minutes."]}}